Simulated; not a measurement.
{"formula": "Pd3Se", "space_group": "Cmcm", "property": "electron–phonon coupling and superconductivity", "method": {"name": "An attempt at harmonic phonons and their coupling to the electrons by linear response in r²SCAN, without spin–orbit coupling", "program": "dft", "known_error": "In our tests, several metals that have been made had an imaginary phonon in PBEsol, and of the 48 that didn't, three had one in r²SCAN."}, "values": {"electron_phonon_coupling_lambda": null, "superconducting_temperature_K": null}, "structure": {"cell": {"a": 7.689, "b": 5.586, "c": 6.205}, "sites": [["Pd", "4a", 0, 0, 0], ["Pd", "8g", 0.1978, 0.3225, 0.25], ["Se", "4c", 0, 0.6691, 0.25]], "relaxed_in": "r²SCAN", "starting_structure": "a calculated one from the Alexandria database"}, "ground_state": {"method": "r²SCAN", "program": "dft", "energy_above_hull_meV_per_atom": 20, "magnetic_order": "none"}, "notes_on_the_results": {"notes": ["No value is given. In r²SCAN it has an imaginary harmonic phonon, of 2.7i meV at q = (1, 0, 0) in the reciprocal axes of the cell that is given. The crystal may distort, or be held by its atoms' own motion, or the functional may be wrong. A mode this small can also come from too few k-points. In that phonon, Pd has 100% of the atoms' mean square displacement. That displacement is 67% along c and 33% along a. Of the mean square motion between Pd and its nearest neighbours (Se), nearly all is across the bonds."]}, "run_times": {"this_property": ["r²SCAN single point, 2 runs (8 atoms): 7 s (72 k-points) and 19 s (648 k-points) on 4 vCPUs (AMD EPYC).", "r²SCAN relaxation (8 atoms, 320 k-points, 3 steps): 7 s on 16 vCPUs (AMD EPYC).", "r²SCAN DFPT electron–phonon coupling with its ground state, Boltzmann resistivity and Eliashberg equations, stopped early after an imaginary phonon (8 atoms, 216 k-points, 8-point q-mesh): 2.5 min on 60 vCPUs (Intel Xeon).", "Together these used 2.6 vCPU-hours."]}}